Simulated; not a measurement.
{"formula": "SnGeSe2", "space_group": "Pmc2_1", "property": "Pockels effect", "method": {"name": "r²SCAN perturbation theory for χ⁽²⁾, the Raman tensors and the Born charges, and r²SCAN+rVV10 finite displacements for the vibrations at Γ, in a clamped cell at 0 K and at low optical frequency", "program": "The DFT code, with our own scripts for combining those by Veithen, Gonze and Ghosez's formula", "known_error": "In our tests on three crystals whose gaps in r²SCAN are under 1.5 eV, CdSe's r was 0.9 times the measured one, GaAs's 1.4 times, and CuCl's had the wrong sign."}, "notes": ["r is in Voigt's notation, with x, y and z along a, b and c. Symmetry gives the entries that aren't listed, and all change sign in the inverted crystal.", "Each largest value is over all polarisations of the light and directions of the field. The field's sense, which isn't given, is the one that makes r positive, and its parts' signs follow that.", "A field E changes the refractive index n by −n³rE/2.", "Where a cation has a lone pair, as Pb, Bi and Sn can, r²SCAN can greatly overstate the polar distortion, as it did in PbTiO₃ and Sn₂P₂S₆.", "The values leave out spin–orbit coupling."], "caution": "The crystal's structure or ground state is in some doubt; see the notes after the results.", "values": {"largest_r_pm_per_V": 8.54, "largest_n3r_pm_per_V": 459, "largest_n3r_over_the_permittivity_along_the_field_pm_per_V": 15.7, "of_the_largest_r": {"light_polarised": "along c", "field": "along c", "electrons_part_pm_per_V": 0.09, "ions_part_pm_per_V": 8.45, "clamped_permittivity_along_the_field": 29.3, "vibrations_that_give_most": [{"frequency_cm-1": 136, "part_pm_per_V": 4.68, "kinetic_energy": "68% on Se and 30% on Sn"}, {"frequency_cm-1": 36, "part_pm_per_V": 3.95, "kinetic_energy": "52% on Sn, 35% on Se and 13% on Ge"}, {"frequency_cm-1": 185, "part_pm_per_V": -1.68, "kinetic_energy": "56% on Se and 44% on Ge"}]}, "r_pm_per_V": {"r33": -8.54, "r42": -1.56, "r23": -1.54, "r13": -0.94, "r51": -0.8}, "electrons_parts_pm_per_V": {"r33": -0.09, "r42": -0.69, "r23": -0.73, "r13": -0.45, "r51": -0.47}, "ions_parts_pm_per_V": {"r33": -8.45, "r42": -0.87, "r23": -0.81, "r13": -0.49, "r51": -0.32}, "refractive_indices_for_light_polarised": {"along a": 3.868, "along b": 3.663, "along c": 3.773}}, "structure": {"cell": {"a": 3.951, "b": 4.58, "c": 11.187}, "sites": [["Sn", "2a", 0, 0.1354, 0], ["Ge", "2b", 0.5, 0.3762, 0.2366], ["Se", "2a", 0, 0.261, 0.7542], ["Se", "2b", 0.5, 0.2692, 0.4585]], "relaxed_in": "r²SCAN+rVV10", "starting_structure": "a calculated one from the Materials Project"}, "ground_state": {"method": "r²SCAN+rVV10", "program": "dft", "energy_above_hull_meV_per_atom": 21, "magnetic_order": "none"}, "notes_on_the_results": {"notes": ["The electrons' response keeps r²SCAN's own gap, which is about 1.2 eV on its k-mesh, though a mesh can miss the band edges. The cell is clamped, as above its acoustic resonances, so the part that a piezoelectric strain adds is left out.", "The product n³r is largest for about the same light and field as r.", "The ratio of n³r to the clamped permittivity along the field is largest for about the same light and field as r.", "The remaining notes are on the crystal's structure and ground state.", "At its size, the gap in r²SCAN+rVV10 is typically 20 to 40% too narrow, by our tests, and can be under half the real one."]}, "run_times": {"this_property": ["r²SCAN DFPT Raman tensors and χ⁽²⁾ with their ground state (8 atoms, 60 k-points, 840-point k-mesh for the density and further k-points of its own for the field's response): 23 min on 16 vCPUs (Intel Xeon).", "r²SCAN+rVV10 finite-difference Γ-point phonons with their ground state (8 atoms, 120 k-points): 8.1 min on 4 vCPUs (Intel Xeon Platinum 8375C).", "r²SCAN DFPT permittivity and Born charges with their ground state (8 atoms, 120 k-points, 360-point k-mesh for the density and further k-points of its own for the field's response): 7.8 min on 4 vCPUs (Intel Xeon 6975P-C).", "Together these used 7.3 vCPU-hours."]}}